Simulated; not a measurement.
{"formula": "YRuAl4", "space_group": "Pmma", "property": "relaxed structure and formation energy", "method": {"name": "r²SCAN", "program": "dft", "known_error": "On alloys and other crystals with few anions or none in our tests, it missed measured formation enthalpies by 0.05 eV per atom and volumes by 1.5% on average. Its competing phases and elements may have used any of our builds. Put on one zero, their energies agreed within 0.13 meV per atom in nine of ten, but about one magnetic run in fifty ended in another state."}, "notes": ["A learned potential took the relaxation's first steps, and DFT finished it. No distortion of lower symmetry was looked for, except any that an order of spins or orbitals brings, so the crystal may be unstable against one.", "The hull is built from a list of measured and predicted phases of these elements, in the same method. Most of those were relaxed by a learned potential and then loosely by DFT, which in a few left the potential's cell as it was.", "In our tests the cohesive energies of 22 transition metals missed by 0.4 eV per atom on average, and a compound carries its elements' errors in proportion.", "The states at the Fermi level are averaged over about 0.1 eV.", "A label such as Al1 counts that element's sites, in the structure's order.", "The formation energy is relative to hcp Y (ferromagnetic in r²SCAN, unlike the real metal; the moments lower that metal by about 40 meV per Y atom), hcp Ru and fcc Al.", "Our list of phases has no other structure of this formula, so none was compared."], "structure": {"cell": {"a": 7.735, "b": 4.097, "c": 6.834}, "sites": [["Y", "2e", 0.25, 0, 0.3764], ["Ru", "2e", 0.25, 0, 0.8025], ["Al", "2a", 0, 0, 0], ["Al", "2f", 0.25, 0.5, 0.0414], ["Al", "4j", 0.0659, 0.5, 0.6917]], "relaxed_in": "r²SCAN", "before_relaxation": {"source": "a calculated one from the Alexandria database", "space_group": "Pmma", "cell": {"a": 7.753, "b": 4.108, "c": 6.883}, "sites": [["Y", "2e", 0.25, 0, 0.3754], ["Ru", "2e", 0.25, 0, 0.8025], ["Al", "2a", 0, 0, 0], ["Al", "2f", 0.25, 0.5, 0.0421], ["Al", "4j", 0.0658, 0.5, 0.6882]]}}, "values": {"formation_energy_eV_per_atom": -0.619, "energy_above_hull_meV_per_atom": 56, "cohesive_energy_eV_per_atom": 4.75, "band_gap_eV": 0.0, "states_at_fermi_level_per_eV_per_atom": 0.31, "unenhanced_sommerfeld_coefficient_mJ_per_K2_per_mol_of_atoms": 0.72, "density_g_per_cm3": 4.57, "volume_Å3_per_atom": 18.04, "magnetic_order": "none", "dimensions_of_bonding": 3, "is_polar": false, "nearest_neighbours_Å": {"Ru–Al": 2.36, "Y–Ru": 2.91}, "neighbours": {"Y": "1 Ru at 2.91 Å and 12 Al (2 at 3.07, 6 at 3.22 and 4 at 3.30 Å)", "Ru": "8 Al (2 at 2.36, 4 at 2.61 and 2 at 2.62 Å) and 1 Y at 2.91 Å", "Al1": "2 Ru at 2.36 Å (180° apart), 8 Al (4 at 2.83 and 4 at 2.98 Å) and 2 Y at 3.22 Å [cuboctahedron]", "Al2": "2 Ru at 2.62 Å, 8 Al (2 at 2.78, 4 at 2.83 and 2 at 3.05 Å) and 2 Y at 3.07 Å [distorted cuboctahedron]", "Al3": "2 Ru at 2.61 Å, 6 Al at 2.78 to 3.05 Å and 4 Y (2 at 3.22 and 2 at 3.30 Å)"}, "lowest_mixture_of_other_formulas": [{"formula": "RuAl2", "space_group": "Fddd", "share_of_atoms": 0.5, "formation_energy_eV_per_atom": -0.769, "structure_is_from": "the Materials Project"}, {"formula": "YAl2", "space_group": "Fd-3m", "share_of_atoms": 0.5, "formation_energy_eV_per_atom": -0.581, "structure_is_from": "the Materials Project"}], "energy_above_that_mixture_meV_per_atom": 56}, "notes_on_the_results": {"notes": ["No lower state came from starting with parallel or opposed spins."]}, "run_times": {"relaxation_and_ground_state": ["The learned potential PET-MAD, first guess at the structure, which DFT may not use (12 atoms): 11 s on 4 vCPUs (AMD EPYC).", "r²SCAN single point, 7 runs (12 atoms): from 9 s (160 k-points, light settings) to 21 s (160 k-points, spin-polarised, light settings) on 4 vCPUs (AMD EPYC), summing to 1.7 min.", "r²SCAN single point, 5 runs: from 8 s (12 atoms, 420 k-points) to 16 s (24 atoms, 96 k-points, spin-polarised, light settings) on 16 vCPUs (AMD EPYC), summing to 60 s.", "r²SCAN relaxation, 2 runs (12 atoms, 5 steps): 11 s (200 k-points) and 14 s (420 k-points) on 16 vCPUs (AMD EPYC).", "r²SCAN single point with band energies (12 atoms, 224 k-points, bands at 198 k-points): 12 s on 16 vCPUs (AMD EPYC).", "Together these used 33 vCPU-minutes."]}}